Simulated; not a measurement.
{"formula": "Ba2NdRuO6", "space_group": "C2/m", "property": "relaxed structure and formation energy", "method": {"name": "r²SCAN", "program": "our DFT code", "known_error": "On compounds of trivalent lanthanides with 4f in the core in our tests, it missed measured volumes by 1.5% and five formation enthalpies by 0.1 eV per atom on average. Its competing phases and elements may have used any of our builds. Put on one zero, their energies agreed within 0.13 meV per atom in nine of ten, but about one magnetic run in fifty ended in another state."}, "notes": ["A learned potential took the relaxation's first steps, and DFT finished it. No distortion of lower symmetry was looked for, except any that an order of spins or orbitals brings, so the crystal may be unstable against one.", "The hull is built from a list of measured and predicted phases of these elements, in the same method. Most of those were relaxed by a learned potential and then loosely by DFT, which in a few left the potential's cell as it was.", "A label such as O1 counts that element's sites, in the structure's order.", "The formation energy is relative to bcc Ba, double hcp Nd, hcp Ru and O₂ molecules.", "The relaxed crystal is itself among the listed phases, one from the Materials Project.", "Nd is calculated as trivalent, with its 4f electrons held in the core, so their moment and levels are left out. Its PAW file is pslibrary's, regenerated with an added f projector that was set by agreement with VASP.", "Holding 4f in the core leaves false steps in formation energy from one lanthanide to the next. In our tests against measurement, and relative to La₂O₃, the sesquioxides in plain r²SCAN are bound too weakly by 0.4 eV for each Pr, 0.25 for Nd and 0.1 for Sm, and too strongly by up to 0.1 for Tb to Er and 0.2 for Tm. Gd's and Lu's, with 4f in the valence, are 0.15 and 0.2 too weak on that scale. The steps are smaller in alloys. The energy above the hull mostly cancels these steps. A frozen 4f shell overstates the lanthanides' contraction. In our r²SCAN tests against measured cells, insulators' volumes were typically 2% too large with Pr or Nd and 1 to 2% too small with Dy to Tm, against 0.5% too large with Y, La or Lu.", "Its gap is called direct or indirect in the zone of the magnetic cell, which is twice as large as the crystal's primitive cell and folds its bands.", "The calculation leaves out spin–orbit coupling, which is strong on Ru, and can change or remove the moments, and with them the order and any gap.", "r²SCAN can choose the wrong magnetic order, or give one to a crystal that really has none."], "caution": "Some of these results are doubtful; see the notes after them.", "structure": {"cell": {"a": 10.4, "b": 5.999, "c": 6.043, "beta": 125.31}, "sites": [["Ba", "4i", 0.2487, 0, 0.7468], ["Nd", "2a", 0, 0, 0], ["Ru", "2d", 0, 0.5, 0.5], ["O", "4i", 0.2716, 0, 0.228], ["O", "8j", 0.0227, 0.2699, 0.2951]], "relaxed_in": "r²SCAN", "before_relaxation": {"source": "a calculated one from the Materials Project", "space_group": "C2/m", "cell": {"a": 10.499, "b": 6.057, "c": 6.103, "beta": 125.28}, "sites": [["Ba", "4i", 0.2486, 0, 0.7461], ["Nd", "2a", 0, 0, 0], ["Ru", "2d", 0, 0.5, 0.5], ["O", "4i", 0.2704, 0, 0.2254], ["O", "8j", 0.0237, 0.2686, 0.2948]]}}, "values": {"formation_energy_eV_per_atom": -2.649, "energy_above_hull_meV_per_atom": 0, "band_gap_eV": 1.07, "gap_is_direct": false, "least_direct_gap_eV": 1.21, "density_g_per_cm3": 6.65, "volume_Å3_per_atom": 15.38, "magnetic_order_without_4f_moments": "antiferromagnetic", "kind_of_order_is_decided_in_this_method": true, "net_moment_without_4f_moments_μB_per_formula_unit": 0.0, "dimensions_of_bonding": 3, "is_polar": false, "nearest_neighbours_Å": {"Ru–O": 1.96, "Nd–O": 2.32, "Ba–O": 2.78}, "neighbours": {"Ba": "12 O at 2.78 to 3.28 Å [BaO₁₂ cuboctahedron]", "Nd": "6 O at 2.32 Å [NdO₆ octahedron]", "Ru": "6 O at 1.96 Å [RuO₆ octahedron]", "O1": "1 Ru at 1.96 Å, 1 Nd at 2.32 Å and 4 Ba (1 at 2.78, 2 at 3.02 and 1 at 3.28 Å)", "O2": "1 Ru at 1.96 Å, 1 Nd at 2.32 Å and 4 Ba at 2.86 to 3.18 Å"}, "shortest_distances_of_other_pairs_Å": {"Ba–Ru": 3.67, "Ba–Nd": 3.68}, "lowest_mixture_of_other_formulas": [{"formula": "Ba3NdRu2O9", "space_group": "P6_3/mmc", "share_of_atoms": 0.375, "formation_energy_eV_per_atom": -2.449, "structure_is_from": "the Materials Project"}, {"formula": "Ba5Ru2O9(O2)", "space_group": "C2/c", "share_of_atoms": 0.225, "formation_energy_eV_per_atom": -2.271, "structure_is_from": "the Materials Project"}, {"formula": "Ba5Ru2O10", "space_group": "C222_1", "share_of_atoms": 0.212, "formation_energy_eV_per_atom": -2.357, "structure_is_by_analogy": true}, {"formula": "Nd2O3", "space_group": "Ia-3", "share_of_atoms": 0.188, "formation_energy_eV_per_atom": -3.616, "structure_is_from": "the Materials Project"}], "energy_above_that_mixture_meV_per_atom": -40}, "notes_on_the_results": {"notes": ["Through its 12 O, Ba shares faces with 6 Ba, 4 Nd and 4 Ru, and corners with 12 Ba. Through its 6 O, Nd shares faces with 8 Ba, and corners with 6 Ru. Through its 6 O, Ru shares faces with 8 Ba, and corners with 6 Nd.", "The Ba₅Ru₂O₁₀ in the mixture lies 10 meV per atom below a measured form, which is in space group P6_3/mmc (COD 4030644).", "Another structure of this formula, one from the Materials Project in space group Fm-3m, lies 2 meV per atom above the crystal, which counts as a tie, and has nearly the same volume.", "Without a U, the gap in r²SCAN of a compound with moments on an open d shell can be several times too narrow."]}, "run_times": {"relaxation_and_ground_state": ["The learned potential PET-OMat, first guess at the structure, which DFT may not use (10 atoms): 9 s on 4 vCPUs (AMD EPYC).", "Our DFT code, r²SCAN single point, 4 runs (10 atoms): from 10 s (4×4×4 k-mesh, spin-polarised) to 15 s (5×5×5 k-mesh, spin-polarised, light settings) on 4 vCPUs (AMD EPYC), summing to 45 s.", "Our DFT code, r²SCAN single point, 9 runs (spin-polarised): from 8 s (20 atoms, 64 k-points, light settings) to 23 s (20 atoms, 120 k-points) on 16 vCPUs (AMD EPYC), summing to 1.9 min.", "Our DFT code, r²SCAN relaxation (10 atoms, 5×5×5 k-mesh, spin-polarised, 5 steps): 11 s on 16 vCPUs (AMD EPYC).", "Our DFT code, r²SCAN single point with band energies, 2 runs (20 atoms, 120 k-points, spin-polarised): 32 s (bands at 30 k-points) and 42 s (bands at 131 k-points) on 16 vCPUs (AMD EPYC).", "Together these used 56 vCPU-minutes."]}}